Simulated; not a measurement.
{"property": "capture of carriers at a defect's level", "host": "Hf₀.₅Zr₀.₅O₂ in hafnia's polar orthorhombic form, with Hf and Zr in alternate (001) planes", "formula": "HfZrO4", "space_group": "Pc", "defect": "N on a site of O next to Ti on a site of Hf", "symbol": "N_O–Ti_Hf", "level": "(+1/0)", "lies_on": "site 2 of O's 4 kinds (2 Hf and 1 Zr at a mean 2.11 Å in the crystal)", "method": "Every value is calculated by DFT, and not measured, in our plane-wave PAW DFT code. Each is under its method's name: the screened hybrid HSE06; DD-r²SCAN, which is r²SCAN with a share of 1/ε∞ = 0.205 of unscreened exact exchange; the middle-range hybrid HISS; or plain r²SCAN, whose gap is too narrow. The cell has 144 sites, on r²SCAN's lattice, with one mean-value k-point and smooth cutoffs centred on 510 eV (HSE06 and HISS) and 540 eV (DD-r²SCAN and r²SCAN). Each charge's start came from a search of many sites, shapes and spins in r²SCAN and HSE06, on an earlier build. HSE06 relaxed those starts. To find two states that a downhill path joins, one charge's structure is then given the other charge and relaxed. Each method relaxed both states at those spins, and followed each along the line through the minima, with closed shells kept unpolarised. Lower electronic states were searched for at both minima's structures, and not at the other points. The points take a looser SCF tolerance than the default, which moved a test's energy by under 0.2 meV. Where the carrier leaves its orbital on the defect, the difference of the two curves is extended as a straight line. Levels have Kumagai and Oba's correction (Phys. Rev. B 89, 195205), and count from that method's own band edges. The ions beyond the cell are added, as a second vibration that a point charge displaces, to the relaxation energies, Huang–Rhys factors, light, barriers and cross-sections. Cross-sections follow Alkauskas, Yan and Van de Walle (Phys. Rev. B 90, 075202), on each method's anharmonic curves. All take HSE06's electron–phonon coupling with the bands within 26 meV of the edge, uncorrected for the cell's charge, and a point charge's Sommerfeld factor at HSE06's harmonic mean mass. That analysis is by our own code. There is no spin–orbit coupling, dispersion term, vibrational entropy or narrowing of the gap by vibrations.", "lab_check": {"result": "This kind missed most of the marks that were set before it was compared with measurements. Only its levels passed. The figures are HSE06's, mostly for Si, Ge and GaN, and no gate oxide or silicon nitride was checked.", "levels": "Passed in HSE06 and DD-r²SCAN, and missed in the other two. 55 of 57 were found, and missed by 0.13 eV on average (10% of the gap), and by up to 0.67. DD-r²SCAN's missed by 0.13, HISS's by 0.18 and r²SCAN's by 0.28. Differences within a host missed by 0.14 eV, which is 90% of their mean size, though those over 0.2 eV had the right sign in 93% of pairs. The only three in oxides (Ga₂O₃ and ZnO) were all about 0.4 eV too shallow (34 to 71% of their depth). HSE06's gaps of GaN and AlN are 8% too narrow, and the other hybrids' 5 to 16% too wide. Oxides' gaps may be further off.", "relaxation_energies": "Missed. 20 were too large by 0.17 eV on average (53% of the measured mean), as an offset and not a factor, and the other hybrids' were larger still. In GaN about 0.07 eV of that comes from how the measured ones are defined. Changes within a host were good to 28%, and those over 0.1 eV had the right sign in 96% of pairs. Ten phonon energies were 37% too low, largely as they leave out the ions beyond the cell.", "light": "Missed. All 16 energies were too low, by 0.45 eV on average (17%; DD-r²SCAN's missed by 12% and HISS's by 11%) and by up to 1.3 in ZnO, though changes over 0.2 eV within a host all had the right sign. Ten widths in GaN were within 11% on average, but their order was unreliable.", "cross_sections": "Missed badly. 30 of 44 got a value. The 16 that release under three times their relaxation energy were off by a median factor of 10, and by up to 10⁵. The other 14 were off by a median factor of about 6,000, and by up to 10¹⁰ or more, nearly all too low, as were all 7 at attractive centres.", "barriers": "Missed. The cross-sections' own had a value for only 11, which missed by 0.02 eV on average, or as much as their size. Of the 16 classical barriers on the curves, 8 were under 0.1 eV, and the rest were 0.12 to 2.3 eV. So a high barrier or a small cross-section here doesn't show that the real capture is slow."}, "known_error": "A random sample, of 69 levels of 25 defects, was repeated in HSE06 in a cell about twice as large, at one k-point. In gaps over 2 eV the levels moved by 0.3% of the gap on average, the relaxation energies by 1.5% of their mean and the barriers by 5% of theirs. In narrower gaps those were 1.3%, 7% and 27%, the last mostly in a few cases. Cross-sections typically moved under twofold, but at worst by over 10⁵ (in Ge). By the later, fuller set of those repeats, about one in nine distances between the minima, and one in seven Huang–Rhys factors, moved by 10% or more. Searching 26 crossings in all coordinates changed their barriers by about 20% of their mean, and lowered 5 by over 0.1 eV. In a small cell, VASP's HSE06 repeated 172 sums of the two relaxation energies to 0.3% of their mean in the wider gaps, and to 0.5% in the narrower. In one more it ended in another electronic state, and was 55% higher. A barrier that rests on an extended curve is rough. Searching 61 defects again, with three times the random moves, found a lower state at 7 of their 183 stable charges (4%).", "definitions": "Q is the mass-weighted distance along the straight line from the higher charge's minimum (x = 0) to the lower's (x = 1). A charge's relaxation energy is its energy at the other's structure above its own minimum. Its phonon energy is from the cell's curvature along Q about that minimum, and its Huang–Rhys factor counts the phonons in its relaxation. A barrier on the curves is the least classical energy at which the two states meet, with the carrier at its band's edge. Tunnelling or a crossing off the line can make a real activation energy far lower, and a repulsive centre's field adds to it. Marcus's is (released − λ)²/4λ, for the mean relaxation energy λ, where the two are within twofold. A capture is inverted if it releases more than the final charge's relaxation energy. Light's energies are vertical ones, between the level and that band's edge. They're given where they lie in the gap and both charges keep the carrier on the defect, and don't show that it glows. A width is at half height, for a Gaussian. It takes one vibration along the line for all those in the cell, and so is narrower than they would give wherever soft and stiff ones both take part. A cross-section is for direct capture by many phonons alone, into one final structure, and is the coefficient over √(3kT/m), with the density-of-states mass. It leaves out capture through excited or hydrogen-like states, other vibrations, Auger capture and light, so a real one can be far larger. The carrier is taken to be in its band, though many oxides trap holes by themselves. A host's atom between the sites, with an empty site beside it, has sometimes just swung aside by about 1 Å, with its bonds whole. A small v is a vacancy.", "notes_with_values_in_HSE06_unless_they_name_another_method": ["In this host HSE06 traps a hole with no defect, about 0.35 eV from its band's edge. So a defect binds one only by as much as its level is deeper than that.", "Some of these results are doubtful; see the notes after them."], "band_gap_eV": {"HSE06": 5.62, "DD-r²SCAN": 6.33, "HISS": 6.49, "r²SCAN": 4.47}, "level_above_valence_band_eV": {"HSE06": 2.21, "DD-r²SCAN": 2.34, "HISS": 2.67, "r²SCAN": 1.23}, "distance_between_the_minima_u½Å": {"HSE06": 5.18, "DD-r²SCAN": 5.12, "HISS": 5.18, "r²SCAN": 5.07}, "longest_move_of_an_atom_Å": {"HSE06": 0.85, "DD-r²SCAN": 0.84, "HISS": 0.86, "r²SCAN": 0.81}, "part_of_each_relaxation_energy_from_ions_beyond_the_cell_eV": 0.29, "states": [{"charge": 1, "net_spin_μB": 0, "structure_in_HSE06": "One N lies 0.93 Å from a 3-fold site of O, with 1 O at 1.47 Å, 1 Ti at 1.84 Å and 1 Zr at 2.25 Å. One Ti lies on a 7-fold site of Hf, with 1 N at 1.84 Å and 6 O at 1.93 to 2.24 Å. Those two atoms are 1.84 Å apart.", "relaxation_energy_eV": {"HSE06": 2.45, "DD-r²SCAN": 2.42, "HISS": 2.73, "r²SCAN": 1.83}, "phonon_energy_meV": {"HSE06": 70, "DD-r²SCAN": 69, "HISS": 75, "r²SCAN": 64}, "Huang_Rhys_factor": {"HSE06": 34.0, "DD-r²SCAN": 34.0, "HISS": 36.0, "r²SCAN": 28.0}}, {"charge": 0, "net_spin_μB": 1, "structure_in_HSE06": "One N lies on a 3-fold site of O, with 1 Ti at 1.94 Å, 1 Hf at 2.26 Å, 1 Zr at 2.29 Å and 8 O at 2.61 to 2.91 Å. One Ti lies on a 7-fold site of Hf, with 1 N at 1.94 Å and 6 O at 2.02 to 2.32 Å. Those two atoms are 1.94 Å apart.", "relaxation_energy_eV": {"HSE06": 2.8, "DD-r²SCAN": 3.0, "HISS": 2.77, "r²SCAN": 3.0}, "phonon_energy_meV": {"HSE06": 43, "DD-r²SCAN": 44, "HISS": 45, "r²SCAN": 42}, "Huang_Rhys_factor": {"HSE06": 62.0, "DD-r²SCAN": 66.0, "HISS": 58.0, "r²SCAN": 69.0}}], "electron_capture": {"reaction": "N_O–Ti_Hf(+1) + e⁻ → N_O–Ti_Hf(0)", "centre": "attractive", "energy_released_eV": {"HSE06": 3.41, "DD-r²SCAN": 4.0, "HISS": 3.83, "r²SCAN": 3.24}, "barrier_rests_on_an_extended_curve_in": "DD-r²SCAN, HISS and r²SCAN", "barrier_on_the_curves_eV": {"DD-r²SCAN": 0.0, "HISS": 0.0, "r²SCAN": 0.02}, "Marcus's_barrier_eV": {"HSE06": 0.06, "DD-r²SCAN": 0.15, "HISS": 0.11, "r²SCAN": 0.07}, "emitted_light_eV": {"HSE06": 0.6, "DD-r²SCAN": 1.0, "HISS": 1.06, "r²SCAN": 0.23}, "its_width_at_0_K_eV": {"HSE06": 0.4}, "doubts_on_the_cross_section": "With the coupling at N_O–Ti_Hf(+1) instead, HSE06 gives 1.4e-16 cm². A value over 2.4e-14 cm² passes what s-wave scattering allows at 300 K, so it only shows that the capture is very fast.", "direct_multiphonon_cross_section_at_300_K_cm²": {"HSE06": 1.9e-14, "DD-r²SCAN": 8e-13, "HISS": 9.5e-13, "r²SCAN": 5.5e-13}, "its_range_among_the_hybrids_in_decades": 1.7, "in_HSE06": {"coupling_eV_per_u½Å": 0.041, "coupling_taken_at": "N_O–Ti_Hf(0)", "Sommerfeld_factor_at_300_K": 9.2, "coefficient_at_300_K_cm³_per_s": 1.7e-07, "cross_section_cm²": {"150 K": 3.2e-14, "450 K": 1.8e-14}, "its_activation_energy_near_300_K_eV": -0.01}}, "hole_capture": {"reaction": "N_O–Ti_Hf(0) + h⁺ → N_O–Ti_Hf(+1)", "centre": "neutral", "energy_released_eV": {"HSE06": 2.21, "DD-r²SCAN": 2.34, "HISS": 2.67, "r²SCAN": 1.23}, "barrier_on_the_curves_eV": {"HSE06": 0.04, "DD-r²SCAN": 0.01, "HISS": 0.0}, "Marcus's_barrier_eV": {"HSE06": 0.02, "DD-r²SCAN": 0.01, "HISS": 0.0, "r²SCAN": 0.15}, "absorbed_light_that_frees_the_carrier_eV": {"HSE06": 5.02, "DD-r²SCAN": 5.34, "HISS": 5.44, "r²SCAN": 4.23}, "doubts_on_the_cross_section": "A value over 1.7e-14 cm² passes what s-wave scattering allows at 300 K, so it only shows that the capture is very fast.", "direct_multiphonon_cross_section_at_300_K_cm²": {"HSE06": 3e-13, "DD-r²SCAN": 5.8e-13, "HISS": 6e-13, "r²SCAN": 8.9e-17}, "its_range_among_the_hybrids_in_decades": 0.3, "in_HSE06": {"coupling_eV_per_u½Å": 0.068, "coupling_taken_at": "N_O–Ti_Hf(+1)", "Sommerfeld_factor_at_300_K": 1.0, "coefficient_at_300_K_cm³_per_s": 2.2e-06, "cross_section_cm²": {"150 K": 4.2e-13, "450 K": 2.5e-13}, "its_activation_energy_near_300_K_eV": -0.01}}, "agreement_between_methods": {"the_level_lies": {"in the gap's lower half": "HSE06, DD-r²SCAN, HISS and r²SCAN"}, "the_lower_barrier_on_the_curves_is": {"the hole's": "HSE06", "neither, within 0.05 eV or both too high": "DD-r²SCAN and HISS", "the electron's": "r²SCAN"}, "the_electron's_capture_is": {"inverted": "HSE06, DD-r²SCAN, HISS and r²SCAN"}, "the_hole's_capture_is": {"not inverted": "HSE06, DD-r²SCAN, HISS and r²SCAN"}, "range_of_λ_among_the_hybrids_as_percent_of_its_mean": 5}, "atoms_in_HSE06": {"orbital_that_takes_the_carrier": "By Löwdin's projections at x = 0.5 and one k-point, which can make like atoms differ, it has 51% on N1 (mostly p), 25% on O1 (mostly p) and 6% on Ti1 (mostly d), and 1% on the half of the atoms that is furthest from the defect.", "bonds_and_near_distances_that_change_most_Å_from_+1_to_0": ["O1–N1 1.467 → 2.611", "Hf2–N1 3.191 → 2.264", "Zr1–O1 2.926 → 3.253", "Zr2–O1 2.385 → 2.152", "Hf1–O1 2.178 → 2.049", "O4–Ti1 2.061 → 2.188"], "columns": "atom | place at x = 0, in Å from the defect's middle | move to x = 1, in Å | moments at x = 0 and 1, in μB | Bader charges likewise", "nearest_atoms": ["N1 | -0.01 0.78 -0.48 | -0.82 0.17 0.15 | 0.00 0.73 | -0.81 -1.19", "Ti1 | 0.01 -0.78 0.48 | 0.07 0.18 -0.10 | 0.00 0.01 | 2.30 2.39", "O1 | 1.44 0.61 -0.39 | 0.29 -0.19 0.07 | 0.00 0.04 | -0.96 -1.33", "O2 | -1.33 -1.58 1.61 | 0.04 0.05 -0.05 | 0.00 0.00 | -1.33 -1.35", "O3 | 1.06 -1.89 -0.88 | -0.05 0.01 0.02 | 0.00 0.00 | -1.36 -1.35", "O4 | 1.28 -1.94 1.62 | 0.01 0.01 0.01 | 0.00 0.00 | -1.36 -1.36", "O5 | 0.52 0.34 2.21 | 0.00 0.07 -0.12 | 0.00 0.02 | -1.33 -1.32", "O6 | -1.57 -1.58 -0.88 | -0.01 0.02 -0.04 | 0.00 0.04 | -1.36 -1.35", "Zr1 | -0.21 2.13 -2.27 | -0.09 -0.01 0.05 | 0.00 0.02 | 2.71 2.71", "O7 | 1.10 3.18 -0.94 | -0.05 -0.08 0.03 | 0.00 0.01 | -1.38 -1.39", "O8 | 0.65 0.47 -3.06 | -0.07 -0.01 0.09 | 0.00 0.00 | -1.35 -1.36", "Hf1 | 2.69 2.23 0.37 | -0.04 -0.11 -0.02 | 0.00 0.00 | 2.78 2.78", "Hf2 | -2.72 2.20 0.44 | 0.10 -0.07 -0.06 | 0.00 0.02 | 2.75 2.75", "Zr2 | 2.32 -0.59 -2.25 | -0.01 0.04 0.09 | 0.00 0.00 | 2.74 2.74", "O9 | -3.38 0.47 -0.37 | -0.10 -0.01 -0.01 | 0.00 0.04 | -1.38 -1.37"]}, "curves_in_HSE06": {"columns": "x | Q in u½Å | the cell's energy in eV above its own minimum, of N_O–Ti_Hf(+1) | of N_O–Ti_Hf(0). Brackets mark a point that the curve leaves out, as one charge's electrons are changing their state there or before it, and a dash one that wasn't obtained.", "points": ["-0.31 | -1.62 | 2.674 | (5.663)", "-0.25 | -1.29 | 1.459 | 4.373", "-0.18 | -0.93 | 0.637 | 3.456", "-0.12 | -0.64 | 0.262 | 2.998", "0.00 | 0.00 | 0.000 | 2.519", "0.12 | 0.65 | 0.164 | 2.330", "0.25 | 1.29 | 0.521 | 1.955", "0.38 | 1.94 | 0.941 | 1.396", "0.50 | 2.59 | 1.346 | 0.934", "0.62 | 3.24 | 1.679 | 0.576", "0.75 | 3.88 | 1.905 | 0.290", "0.88 | 4.53 | 2.041 | 0.082", "1.00 | 5.18 | 2.165 | 0.000", "1.17 | 6.05 | 2.494 | 0.189", "1.29 | 6.70 | 2.991 | 0.635", "1.42 | 7.35 | 3.830 | 1.441", "1.54 | 7.97 | 5.067 | 2.651"]}, "host_crystal": {"primitive_cell_Å": ["0.0000 5.0511 0.0000", "-0.0077 0.0000 5.0781", "5.2654 0.0000 -0.0080"], "supercell_matrix": [[-2, 1, -1], [1, -2, -1], [-1, -2, 1]], "nearest_image_Å": 12.5, "means_over_directions_in_r²SCAN": {"optical_permittivity": 4.88, "static_permittivity": 23.6, "mean_longitudinal_optical_phonon_meV": 83}, "masses_of_one_band_and_valley_in_HSE06": {"electron": {"density_of_states": 1.8, "harmonic_mean": 1.8}, "hole": {"density_of_states": 2.5, "harmonic_mean": 1.7}}}, "notes_on_the_results": {"notes_with_values_in_HSE06_unless_they_name_another_method": ["This N_O–Ti_Hf(+1) lies 0.10 eV above the lowest that was found at that charge, and so is metastable. The level between the two charges' lowest states is at 2.32 eV from the valence band's edge.", "At the other charge's structure N_O–Ti_Hf(+1) has a lower electronic state than the one whose values are given: by 0.48 eV in HSE06 (net spin 2 μB), 0.66 eV in DD-r²SCAN (net spin 2 μB), 0.70 eV in HISS (net spin 2 μB) and 0.37 eV in r²SCAN (net spin 2 μB).", "N_O–Ti_Hf(0) is never the lowest charge (a negative U), by at least 0.18 eV: +1 and -1 are equal at 2.14 eV from the valence band's edge, though their lowest states and its own aren't all on one kind of site.", "In HSE06 the carrier moves to other atoms on the way to the conduction band, and the curves follow it. Its first orbital might give a lower barrier.", "In HSE06, DD-r²SCAN, HISS and r²SCAN an atom moves by over 0.6 Å, so one straight vibration describes the change only roughly.", "In DD-r²SCAN, HISS and r²SCAN the carrier changes its orbital on the defect between the minima. The curves keep to one orbital, so barriers beyond that change are less sure."]}, "run_times": ["HSE06 relaxation and search for lower electronic states in our DFT code, 4 runs (144 atoms): 32 to 77 s each on one H100.", "HSE06 in our DFT code: both charges' relaxations, the points of both curves, and the searches for lower electronic states (144 atoms): 352 s on one H100.", "HSE06 relaxation of the perfect supercell, and band edges in the primitive cell, in our DFT code (144 atoms): 24 s on one H200.", "HSE06 electron–phonon couplings with the band edges in our DFT code (144 atoms): 156 s on one H100.", "DD-r²SCAN in our DFT code: both charges' relaxations, the points of both curves, and the searches for lower electronic states (144 atoms): 378 s on one H100.", "DD-r²SCAN relaxation of the perfect supercell, and band edges in the primitive cell, in our DFT code (144 atoms): 24 s on one H200.", "HISS in our DFT code: both charges' relaxations, the points of both curves, and the searches for lower electronic states (144 atoms): 484 s on one H100.", "HISS relaxation of the perfect supercell, and band edges in the primitive cell, in our DFT code (144 atoms): 34 s on one H200.", "r²SCAN in our DFT code: both charges' relaxations, the points of both curves, and the searches for lower electronic states (144 atoms): 1,318 s on 32 vCPUs (AMD EPYC 9755).", "r²SCAN relaxation of the perfect supercell, and band edges in the primitive cell, in our DFT code (144 atoms): 17 s on 32 vCPUs (AMD EPYC)."]}